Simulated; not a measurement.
{"formula": "CoPt4Cu", "space_group": "P4/mmm", "property": "magnetic moments under pressure", "method": {"name": "r²SCAN, from cells of slightly less and more volume with the shape and atoms relaxed, at 0 K", "program": "dft", "known_error": "In our tests of r²SCAN on three strongly magnetic metals, the net moment's fall with pressure was within 12% of the measured one in two of them, but three times too small in YFe₂, and in 29 crystals whose d ln m/d ln V was 1 or more, another meta-GGA found no magnetic order in half, and typically differed by a factor of two in the rest."}, "notes": ["The values leave out spin–orbit coupling.", "The remaining notes are on the crystal's structure and ground state.", "r²SCAN puts the magnetic metals Cr, Fe and Co too low in energy beside many of their compounds, so one that has been made can seem unstable, most of all where that element is among its competing phases.", "r²SCAN can give a metal moments that are too large, or that the real one lacks, and can choose the wrong order."], "values": {"log_moment_slope_with_log_volume": 0.26, "hydrostatic_bulk_modulus_GPa": 238}, "structure": {"cell": {"a": 2.725, "c": 11.326}, "sites": [["Co", "1a", 0, 0, 0], ["Pt", "2g", 0, 0, 0.3406], ["Pt", "2h", 0.5, 0.5, 0.1574], ["Cu", "1d", 0.5, 0.5, 0.5]], "relaxed_in": "r²SCAN", "starting_structure": "a calculated one from the Alexandria database"}, "ground_state": {"method": "r²SCAN", "program": "dft", "energy_above_hull_meV_per_atom": 23, "magnetic_order": "antiferromagnetic"}, "notes_on_the_results": {"notes": ["With 2% less and more volume (steps of 0.02 in ln V), and the shape and atoms relaxed, in the same magnetic order, the pressure changes by +5.01 and −4.50 GPa, which is a bulk modulus of 238 GPa. Each 1% of volume changes a by 0.28% and c by 0.44%.", "The integral of the spin density's size, which is 0.56 μB per atom, changes by −0.56% when squeezed and by +0.48% when stretched, so d ln m/d ln V is 0.26."]}, "run_times": {"this_property": ["r²SCAN relaxation in a fixed cell, 5 runs (12 atoms, 676 k-points, spin-polarised): from 31 s (2 steps) to 40 s (3 steps) on 16 vCPUs (AMD EPYC), summing to 3.0 min."]}}